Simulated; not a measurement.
{"formula": "La2B3Cl", "space_group": "P-6m2", "property": "relaxed structure and formation energy", "method": {"name": "r²SCAN", "program": "dft", "known_error": "On alloys and other crystals with few anions or none in our tests, it missed measured formation enthalpies by 0.05 eV per atom and volumes by 1.5% on average. Its competing phases and elements may have used one too. Put on one zero, their energies agreed within 0.13 meV per atom in nine of ten, but about one magnetic run in fifty ended in another state."}, "notes": ["A learned potential took the relaxation's first steps, and DFT finished it. No distortion of lower symmetry was looked for, except any that an order of spins or orbitals brings, so the crystal may be unstable against one.", "The hull is built from a list of measured and predicted phases of these elements, in the same method. Most of those were relaxed by a learned potential and then loosely by DFT, which in a few left the potential's cell as it was.", "The states at the Fermi level are averaged over about 0.1 eV.", "A label such as La1 counts that element's sites, in the structure's order.", "The formation energy is relative to double hcp La, α-rhombohedral B and Cl₂ molecules.", "Our list of phases has no other structure of this formula, so none was compared."], "values": {"formation_energy_eV_per_atom": -1.054, "energy_above_hull_meV_per_atom": 0, "cohesive_energy_eV_per_atom": 5.68, "band_gap_eV": 0.0, "states_at_fermi_level_per_eV_per_atom": 0.42, "unenhanced_sommerfeld_coefficient_mJ_per_K2_per_mol_of_atoms": 0.99, "density_g_per_cm3": 5.27, "volume_Å3_per_atom": 18.15, "magnetic_order": "none", "dimensions_of_bonding": 3, "is_polar": false, "nearest_neighbours_Å": {"B–B": 1.65, "La–B": 2.7, "La–Cl": 3.13}, "neighbours": {"La1": "6 B (3 at 2.73 and 3 at 2.74 Å), 3 Cl at 3.13 Å and 7 La (6 at 3.91 and 1 at 3.96 Å)", "La2": "8 B (2 at 2.70, 2 at 2.71 and 4 at 3.09 Å), 3 Cl (2 at 3.17 and 1 at 3.19 Å) and 7 La at 3.73 to 3.92 Å [2 more B at 3.71 to 3.72 Å]", "B1 and B4": "3 B (1 at 1.67 to 1.68 and 2 at 1.88 Å) and 6 La (2 at 2.73 to 2.74 and 4 at 3.09 Å)", "B2 and B3": "3 B at 1.65 to 1.68 Å and 4 La at 2.70 to 2.71 Å", "Cl1": "6 La at 3.19 Å", "Cl2": "6 La (2 at 3.13 and 4 at 3.17 Å)"}, "lowest_mixture_of_other_formulas": [{"formula": "LaB4", "space_group": "P4/mbm", "share_of_atoms": 0.458, "formation_energy_eV_per_atom": -0.623, "structure_is_from": "the Materials Project"}, {"formula": "La4B4Cl5", "space_group": "C2/m", "share_of_atoms": 0.433, "formation_energy_eV_per_atom": -1.768, "structure_is_from": "the Materials Project"}, {"formula": "La", "share_of_atoms": 0.108}], "energy_above_that_mixture_meV_per_atom": -2}, "structure": {"cell": {"a": 7.814, "c": 8.24}, "sites": [["La", "2g", 0, 0, 0.2405], ["La", "6n", 0.5005, 0.4995, 0.2266], ["B", "3j", 0.1394, 0.8606, 0], ["B", "3j", 0.2628, 0.7372, 0], ["B", "3j", 0.7372, 0.2628, 0], ["B", "3j", 0.861, 0.139, 0], ["Cl", "1d", "1/3", "2/3", 0.5], ["Cl", "3k", 0.8307, 0.1693, 0.5]], "relaxed_in": "r²SCAN", "before_relaxation": {"source": "a calculated one from the Materials Project", "space_group": "P-6", "cell": {"a": 7.798, "c": 8.291}, "sites": [["La", "2g", 0, 0, 0.2395], ["La", "6l", 0.5001, 0.0007, 0.2246], ["B", "3j", 0.1387, 0.2775, 0], ["B", "3j", 0.2624, 0.7374, 0], ["B", "3j", 0.2768, 0.1384, 0], ["B", "3j", 0.5249, 0.2626, 0], ["Cl", "1d", "1/3", "2/3", 0.5], ["Cl", "3k", 0.3385, 0.1735, 0.5]]}}, "notes_on_the_results": {"notes": ["The crystal's relaxation began in space group P-6 with 24 atoms in the primitive cell, and ended within 0.03 Å of the higher symmetry of space group P-6m2.", "The relaxed crystal is itself among the listed phases, one from the Materials Project, and the Materials Project or the COD lists a sample in its space group.", "No lower state came from starting with parallel or opposed spins."]}, "run_times": {"relaxation_and_ground_state": ["The learned potential PET-MAD, first guess at the structure, which DFT may not use (24 atoms): 20 s on 4 vCPUs (AMD EPYC).", "r²SCAN single point (24 atoms, 3×3×3 k-mesh, spin-polarised): 53 s on 4 vCPUs (AMD EPYC).", "r²SCAN single point, 13 runs (light settings): from 9 s (24 atoms, 5×5×5 k-mesh) to 1.9 min (24 atoms, 5×5×5 k-mesh, spin-polarised) on 16 vCPUs (AMD EPYC), summing to 8.8 min.", "r²SCAN relaxation, 2 runs (24 atoms): 27 s (5×5×5 k-mesh, 6 steps) and 33 s (294 k-points, 4 steps) on 16 vCPUs (AMD EPYC).", "r²SCAN single point with band energies (24 atoms, 5×5×5 k-mesh, bands at 86 k-points): 77 s on 16 vCPUs (AMD EPYC).", "Together these used 3.0 vCPU-hours."]}}